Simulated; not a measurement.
{"formula": "Mg3Al2Si3O12", "space_group": "Ia-3d", "property": "relaxed structure and ground state", "method": {"name": "B3LYP", "program": "dft", "in_general": "The crystal is relaxed with density functional theory in a plane-wave PAW code, using B3LYP, a hybrid functional that was fitted to molecules, with a fifth of exact exchange, with spin. DFT starts from a learned potential's guess (PET-MAD or PET-OMat) where that lies near the starting structure, and from the starting structure too where the guess goes far. A few collinear magnetic orders are tried wherever a moment survives, and the relaxation keeps the starting symmetry unless such an order lowers it. All this is at 0 K, for perfectly ordered crystals, without zero-point energy, spin–orbit coupling, a Hubbard U or long-range dispersion forces. Here r²SCAN relaxes each crystal first and searches its magnetic orders. B3LYP then relaxes it again on a coarser k-mesh, and its energy is corrected to the usual mesh by the change that r²SCAN shows between the two. In HSE06, where we tested it, that leaves an error of about 2 meV per atom in an insulator, and up to 20 in a metal. Where both functionals give a crystal no moments and a gap of over 0.15 eV, and r²SCAN shows that the coarser mesh displaces its structure, that is corrected in the same way."}, "values": {"volume_Å3_per_atom": 9.55, "density_g_per_cm3": 3.5, "formation_energy_eV_per_atom": -3.113, "band_gap_eV": 7.37, "least_direct_gap_eV": 7.39, "magnetic_order": "none"}, "structure": {"cell": {"a": 11.518}, "sites": [["Mg", "24c", 0.125, 0, 0.25], ["Al", "16a", 0, 0, 0], ["Si", "24d", 0.375, 0, 0.25], ["O", "96h", 0.0329, 0.5493, 0.3465]], "relaxed_in": "B3LYP", "starting_structure": "a measured one from the Crystallography Open Database", "before_relaxation": {"space_group": "Ia-3d", "cell": {"a": 11.454}, "sites": [["Mg", "24c", 0.125, 0, 0.25], ["Al", "16a", 0, 0, 0], ["Si", "24d", 0.375, 0, 0.25], ["O", "96h", 0.0329, 0.5503, 0.3467]]}}, "measured": ["Measured at 300 K: a = 11.454 Å (Pavese et al., American Mineralogist 80, 457, 1995; COD 9001685). The relaxed volume is 1.7% larger. In the measured cell, the relaxed fractional coordinates put every atom within 0.02 Å of its measured place."], "notes_on_the_results": {"notes": ["Relaxed Mg₃Al₂Si₃O₁₂: space group Ia-3d, 80 atoms in the primitive cell, 9.55 Å³ per atom, 3.50 g/cm³", "Neighbours: Mg has 8 O (4 at 2.21 and 4 at 2.37 Å). Al has 6 O at 1.90 Å [AlO₆ octahedron]. Si has 4 O at 1.64 Å [SiO₄ tetrahedron, angles 99 to 115°]. O has 1 Si at 1.64 Å, 1 Al at 1.90 Å (Si–O–Al 131°) and 2 Mg at 2.21 and 2.37 Å. The shortest Mg–Si distance is 2.88 Å, Mg–Al 3.22 Å, Al–Si 3.22 Å, Mg–Mg 3.53 Å and Si–Si 3.53 Å.", "Formation energy: −3.113 eV per atom, from hcp Mg (space group P6_3/mmc), fcc Al (space group Fm-3m), Si (space group Fd-3m) and O₂ molecules.", "Magnetism: no moments.", "r²SCAN had relaxed the crystal to 9.38 Å³ per atom.", "Band gap (B3LYP): 7.37 eV, indirect, from H to Γ. The least direct gap is 7.39 eV, at Γ. On this structure r²SCAN's gap is 5.91 eV, and its least direct gap is 5.93 eV."]}, "run_times": {"this_calculation": ["The learned potential PET-MAD, first guess at the structure, which DFT may not use (80 atoms): 13 s on 4 vCPUs (Intel Xeon).", "r²SCAN single point, 3 runs (80 atoms): from 9 s to 14 s (both of those: 4×4×4 k-mesh) on 16 vCPUs, summing to 33 s.", "r²SCAN single point (80 atoms, 2×2×2 k-mesh): 12 s on 4 vCPUs (AMD EPYC).", "r²SCAN relaxation (80 atoms, 3×3×3 k-mesh, 5 steps): 9 s on 16 vCPUs (AMD EPYC).", "B3LYP relaxation (80 atoms, 2×2×2 k-mesh, 6 steps): 2.1 min on 16 vCPUs (AMD EPYC).", "r²SCAN single point with band energies, 3 runs (80 atoms, 3×3×3 k-mesh): from 19 s (bands at 22 k-points) to 33 s (bands at 11 k-points) on 16 vCPUs, summing to 71 s.", "B3LYP single point (80 atoms, 2×2×2 k-mesh): 38 s on 16 vCPUs (AMD EPYC).", "Together these used 75 vCPU-minutes."]}}